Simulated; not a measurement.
{"formula": "Ga2Cr4O9", "space_group": "P-3c1", "property": "magnetic ordering temperature, exchange couplings and magnons", "method": {"name": "r²SCAN linear response, with a classical Monte Carlo", "program": "The DFT code and UppASD 6.0.2"}, "notes": ["These values belong to the calculated collinear order, which may well not be the real one, and another order would have others.", "The spins are turned slightly, with all the electrons free to relax, and the energy is mapped on E = −Σ J e·e over pairs of unit vectors, so a positive J favours parallel spins.", "The response leaves out the U with which the crystal was relaxed.", "The model leaves out anisotropy, which can hold a collinear order against a small gain.", "The Curie–Weiss temperature is much rougher than an ordering temperature, and can have the wrong sign where couplings compete.", "A coupling's neighbours are the number of such pairs that an atom of its first site has, on average.", "With the same couplings, quantum spins S would have mean-field and Curie–Weiss temperatures (S + 1)/S times as large as these classical ones.", "An element's sites are numbered as they come in the structure.", "The remaining notes are on the crystal's structure and ground state.", "In our tests on oxides, the gap in r²SCAN with a U missed measured ones by 0.5 eV on average, and was about as often too wide as too narrow.", "r²SCAN+U can choose the wrong magnetic order, or give one to a crystal that really has none."], "values": {"neel_temperature_K": 104, "mean_field_temperature_K": 252, "curie_weiss_temperature_K": -169, "model_keeps_the_order": false, "magnon_bandwidth_meV": null, "mean_spins_with_what_they_induce_μB": {"Cr1": 2.91, "Cr2": 2.97}, "chief_couplings": [{"pair": "Cr1–Cr2", "distance_Å": 2.67, "neighbours": 1, "spins": "opposed", "J_meV": -23.8}, {"pair": "Cr1–Cr2", "distance_Å": 3.68, "neighbours": 3, "spins": "parallel", "J_meV": 2.9}, {"pair": "Cr1–Cr2", "distance_Å": 4.1, "neighbours": 1, "spins": "parallel", "J_meV": -1.2}, {"pair": "Cr1–Cr1", "distance_Å": 2.9, "neighbours": 3, "spins": "opposed", "J_meV": -16.6}, {"pair": "Cr2–Cr2", "distance_Å": 3.4, "neighbours": 3, "spins": "parallel", "J_meV": 1.0}, {"pair": "Cr2–Cr2", "distance_Å": 4.98, "neighbours": 6, "spins": "parallel", "J_meV": -0.8}]}, "structure": {"cell": {"a": 4.985, "c": 13.543}, "sites": [["Ga", "4c", 0, 0, 0.1478], ["Cr", "4d", "1/3", "2/3", 0.0139], ["Cr", "4d", "1/3", "2/3", 0.3167], ["O", "6f", 0.3031, 0, 0.25], ["O", "12g", 0.0284, 0.3601, 0.9165]], "relaxed_in": "r²SCAN+U (U = 1 eV on Cr)", "starting_structure": "a calculated one from the Alexandria database"}, "ground_state": {"method": "r²SCAN+U", "program": "dft", "energy_above_hull_meV_per_atom": 17, "magnetic_order": "antiferromagnetic"}, "notes_on_the_results": {"notes": ["In this calculation it is an insulator.", "All of one atom's couplings add up to: Cr1 +80.2, Cr2 +29.0 meV. In such a sum each counts as positive where it favours this order. The model fades them out between 7 and 14 Å, and each sum is of the faded ones, though the chief couplings are given whole. In the model, parallel spins lie 49 meV per spin above this order, with the structure held.", "Cooled in UppASD, the model ends in another collinear order, 0.27 meV per spin below this order. That gain is 1.0% of the cooled state's energy. In that state the Cr2–Cr2 pairs at 3.40 Å that are parallel in this order have a mean cosine of −1.00, and the Cr1–Cr2 pairs at 4.10 Å that are parallel in this order have a mean cosine of −1.00.", "In a classical Monte Carlo (UppASD) the cooled state orders at 104 K, against 252 K in mean field. That state isn't the collinear order that was calculated, but is nearly level with it and has no net moment either, so its temperatures are taken for the crystal's.", "The response is on a k-mesh of 72 points, with a smearing of 0.05 eV.", "For Cr, Mn, Fe and Ni, r²SCAN's couplings are usually too strong (judging by Alaei et al., arXiv:2504.15764). Classical spins order too low, which partly hides that in the temperature."]}, "run_times": {"this_property": ["r²SCAN single point (30 atoms, 72 k-points, spin-polarised, light settings): 11 s on 16 vCPUs (AMD EPYC).", "r²SCAN single point with exchange couplings (30 atoms, 72 k-points, spin-polarised): 11 min on 16 vCPUs (Intel Xeon).", "UppASD, classical Heisenberg Monte Carlo temperature scan with the model's ground state (8 spins and 1,304 couplings per cell, supercells of some thousands of spins): 11 min on 2 vCPUs (AMD EPYC).", "Together these used 3.4 vCPU-hours."]}}